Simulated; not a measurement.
{"formula": "In2AlSb3", "space_group": "I-4m2", "property": "point defect", "of": {"defect": "Al on In's site"}, "method": {"name": "r²SCAN+rVV10 supercell at one k-point, searched from several starting structures in PBEsol, corrected for its size, and set against HSE06's band edges", "program": "VASP 6.6.1, with our DFT code for the band edges and the permittivity, and pydefect 0.10.1 for the correction", "known_error": "This sort of defect wasn't checked systematically, but donors' levels deeper than 0.1 eV were 0.4 eV from measured ones on average, and anion vacancies' 0.6 eV; formation energies were 0.5 eV off for Schottky and Frenkel pairs, nearly all in halides, and a like calculation of neutral oxygen vacancies was 0.8 eV off."}, "notes": ["Charges from +2 to −2 were calculated, in a supercell of 54 atoms whose images lie 13.6 Å apart. There, at one mean-value k-point, away from Γ, VASP relaxed 13 defect structures with PBEsol, and then, with r²SCAN+rVV10, the best at each charge that the defect held. A relaxation stops, often at its first step in the second functional, once it is predicted to gain under 4 meV more in the first or 8 meV in the second, and that gain is counted. One that runs out of steps may have up to 50 meV left. The size correction (after Kumagai and Oba) uses a static permittivity of 14.4 to 14.7 by axis.", "An electron that might trap itself beside it wasn't sought. Only the nearest neighbours are listed, so longer bonds may be left out.", "The remaining notes are on the crystal's structure and ground state.", "Without spin–orbit coupling, a narrow gap in r²SCAN+rVV10 of a compound of Sb, Te, Hg or Tl can be too wide as well as too narrow.", "With spin–orbit coupling a gap in r²SCAN+rVV10 is usually too narrow, so it needn't be nearer the real one than the gap without."], "structure": {"cell": {"a": 4.519, "c": 19.214}, "sites": [["In", "4e", 0, 0, 0.3365], ["Al", "2a", 0, 0, 0], ["Sb", "2c", 0, 0.5, 0.25], ["Sb", "4f", 0, 0.5, 0.5762]], "relaxed_in": "r²SCAN+rVV10", "starting_structure": "a calculated one, made by putting other elements into a structure from the Materials Project or the Crystallography Open Database and relaxing it with the learned potential PET-OMat"}, "values": {"host_band_gap_eV": 0.94, "stable_charges": [0], "transition_levels": [], "formation_energy_with_fermi_level_at_valence_band_top_eV": {"0": 0.06}, "formation_energy_with_fermi_level_in_mid_gap_eV": 0.06, "growth_for_these_energies": {"favours_the_defect": "most", "chemical_potentials_from_elements_at_0_K_eV": {"Al": -0.48, "In": -0.4}, "in_equilibrium_with": ["the phases into which the crystal would decompose, in its place", "solid InAlSb₂ from Alexandria"]}}, "ground_state": {"method": "r²SCAN+rVV10", "program": "our DFT code", "energy_above_hull_meV_per_atom": 8, "magnetic_order": "none"}, "notes_on_the_results": {"notes": ["Aligned by the mean electrostatic potential, HSE06's valence-band top lies 0.15 eV below r²SCAN+rVV10's, and its conduction-band bottom 0.10 eV above r²SCAN+rVV10's, whose gap is 0.69 eV with the supercell's settings. These values leave out spin–orbit coupling, which narrows the ground state's gap by 0.21 eV. Unless it is said below, a deep level stays put while those edges move, so its depth changes by that edge's shift.", "The defect is neutral at every Fermi level, with no level in the gap.", "At a charge of 0, it has 4 Sb at 2.69 Å, where In had 4 Sb at 2.81 Å.", "These energies put the crystal 8 meV per atom above its competing phases of other formulas, which is within the functional's error, so it is taken as level with them, which narrows the chemical potentials' range or fixes them."]}, "run_times": {"this_property": ["Our DFT code, r²SCAN single point, 2 runs (6 atoms): 7 s (75 k-points) and 12 s (243 k-points) on 4 vCPUs (AMD EPYC).", "Our DFT code, r²SCAN single point with band energies, 3 runs (6 atoms, 147 k-points): from 7 s (bands at 4 k-points) to 18 s (bands at 65 k-points) on 4 vCPUs (AMD EPYC), summing to 33 s.", "Our DFT code, HSE06 single point (6 atoms, 72 k-points): 26 s on 16 vCPUs (AMD EPYC).", "Our DFT code, r²SCAN DFPT Γ-point phonons, permittivity and Born charges with their ground state (6 atoms, 243 k-points, further k-points of its own for the field's response): 49 s on 16 vCPUs (AMD EPYC).", "pydefect, finite-size charge corrections, 12 runs: 2 to 4 s each on 4 vCPUs, summing to 29 s.", "Its runs, timed or not, include those on the perfect crystal, and any on an element, but not those behind its hull of competing phases."]}}